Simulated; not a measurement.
{"formula": "V2P", "space_group": "P-62m", "property": "orbital make-up of the electronic states", "method": {"name": "r²SCAN, with Löwdin's projections of the states", "program": "our DFT code", "known_error": "In our tests on 61 crystals, our DFT code and VASP agreed within 0.05 eV on a centre and 1 point on a share nine times in ten, but another choice of orbitals often changes a share by 10 to 60% of itself, and typically moves a centre by 0.1 eV, or by 0.3 for an early metal's d and 0.7 for a metal's p."}, "notes": ["Our DFT code projects the states on free atoms' orbitals, made orthogonal by Löwdin's method, and our own script averages over energy, so counts and shares are approximate.", "A shell's centre is the mean energy of the middle 80% of its filled states, over all its element's atoms, and its marks are the means around their 10% and 90% points. Its count includes its share of the bonds, so a formally empty shell has one too.", "Energies are from the Fermi level, and states are counted down to −17 eV. A shell may have gaps between its marks, so its centre is a mean and needn't be a level. Weight in a distant band can pull a mark far out, and the centre too.", "Densities of states are of both spins, and are converged to about 5%, except beside narrow peaks and in dips. Those at the Fermi level are averaged over about 0.1 eV, so beside a steep edge they take in its tail.", "The rest of the states lies in shells that aren't named, such as most elements' outer s, or in no orbital, as between the atoms. Most metals' empty p shells aren't projected on, so their neighbours' counts and shares take in part of that weight."], "caution": "The crystal's structure or ground state is in some doubt; see the notes after the results.", "values": {"filled_shells": {"V 3d": {"electrons_per_atom": 4.1, "centre_eV": -2.12, "lower_mark_eV": -5.6, "upper_mark_eV": -0.4}, "P 3p": {"electrons_per_atom": 3.7, "centre_eV": -5.11, "lower_mark_eV": -6.8, "upper_mark_eV": -3.2}}, "states_at_the_fermi_level_per_eV_per_atom": 0.35, "mean_states_per_eV_per_atom_in_ranges_from_the_fermi_level": {"−1.5 to 0 eV": 0.68, "−0.3 to 0 eV": 0.66, "0 to 0.3 eV": 0.47, "0 to 1.5 eV": 0.99}, "shares_at_the_fermi_level_percent": {"V 3d": 91, "P 3p": 5, "the rest": 5}, "states_at_the_fermi_level_per_eV_per_atom_of_its_element": {"V 3d": 0.48, "P 3p": 0.048}}, "structure": {"cell": {"a": 6.382, "c": 3.18}, "sites": [["V", "3f", 0.4037, 0, 0], ["V", "3g", 0.7411, 0, 0.5], ["P", "1a", 0, 0, 0], ["P", "2d", "1/3", "2/3", 0.5]], "relaxed_in": "r²SCAN", "starting_structure": "a calculated one from the Alexandria database"}, "ground_state": {"method": "r²SCAN", "program": "our DFT code", "energy_above_hull_meV_per_atom": 25, "magnetic_order": "none"}, "notes_on_the_results": {"notes": ["Within 1.5 eV of the Fermi level the density of states, per eV and atom and averaged over about 0.1 eV, is highest (1.53) at +1.15 eV. Within 1.5 eV of the Fermi level it is lowest (0.27) at −1.10 eV.", "The remaining notes are on the crystal's structure and ground state.", "The crystal lies 25 meV per atom above another structure of this formula, one from the Materials Project in space group Pnma."]}, "run_times": {"this_property": ["Our DFT code, r²SCAN single point with density of states (9 atoms, 539 k-points, 3,024-point k-mesh for the density of states): 97 s on 4 vCPUs (Intel Xeon)."]}}